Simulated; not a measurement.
{"formula": "Eu11Zn6As12", "space_group": "C2/m", "property": "relaxed structure and formation energy", "method": {"name": "r²SCAN+rVV10", "program": "dft"}, "notes": ["A learned potential took the relaxation's first steps, and DFT finished it. No distortion of lower symmetry was looked for, except any that an order of spins or orbitals brings, so the crystal may be unstable against one.", "The hull is built from a list of measured and predicted phases of these elements, in the same method. Most of those were relaxed by a learned potential and then loosely by DFT, which in a few left the potential's cell as it was.", "The states at the Fermi level are averaged over about 0.1 eV.", "A label such as Eu1 counts that element's sites, in the structure's order.", "Our list of phases has no other structure of this formula, so none was compared.", "r²SCAN can make the volume of a compound of divalent Eu 5% too small."], "caution": "Some of these results are doubtful; see the notes after them.", "structure": {"cell": {"a": 29.989, "b": 4.27, "c": 11.521, "beta": 110.18}, "sites": [["Eu", "2a", 0, 0, 0], ["Eu", "4i", 0.0171, 0, 0.6761], ["Eu", "4i", 0.1133, 0, 0.5135], ["Eu", "4i", 0.1258, 0, 0.0205], ["Eu", "4i", 0.198, 0, 0.3475], ["Eu", "4i", 0.2814, 0, 0.1374], ["Zn", "4i", 0.2211, 0, 0.6657], ["Zn", "4i", 0.4004, 0, 0.2497], ["Zn", "4i", 0.4524, 0, 0.7575], ["As", "4i", 0.0864, 0, 0.2376], ["As", "4i", 0.1457, 0, 0.7857], ["As", "4i", 0.2938, 0, 0.8561], ["As", "4i", 0.3067, 0, 0.456], ["As", "4i", 0.4547, 0, 0.1203], ["As", "4i", 0.4565, 0, 0.491]], "relaxed_in": "r²SCAN+rVV10", "before_relaxation": {"source": "a measured one from the Crystallography Open Database", "space_group": "C2/m", "cell": {"a": 30.31, "b": 4.332, "c": 11.774, "beta": 109.75}, "sites": [["Eu", "2a", 0, 0, 0], ["Eu", "4i", 0.0167, 0, 0.6786], ["Eu", "4i", 0.1129, 0, 0.511], ["Eu", "4i", 0.1261, 0, 0.0218], ["Eu", "4i", 0.1981, 0, 0.347], ["Eu", "4i", 0.2818, 0, 0.1345], ["Zn", "4i", 0.219, 0, 0.67], ["Zn", "4i", 0.4009, 0, 0.2484], ["Zn", "4i", 0.4522, 0, 0.764], ["As", "4i", 0.0862, 0, 0.2379], ["As", "4i", 0.1449, 0, 0.7829], ["As", "4i", 0.2922, 0, 0.854], ["As", "4i", 0.307, 0, 0.4528], ["As", "4i", 0.455, 0, 0.1213], ["As", "4i", 0.4584, 0, 0.4905]]}}, "values": {"formation_energy_eV_per_atom": -1.154, "energy_above_hull_meV_per_atom": 0, "cohesive_energy_eV_per_atom": 3.68, "band_gap_eV": 0.0, "states_at_fermi_level_per_eV_per_atom": 0.21, "unenhanced_sommerfeld_coefficient_mJ_per_K2_per_mol_of_atoms": 0.5, "density_g_per_cm3": 7.11, "volume_Å3_per_atom": 23.87, "magnetic_order": "ferromagnetic", "kind_of_order_is_decided_in_this_method": true, "net_moment_μB_per_formula_unit": 76.83, "dimensions_of_bonding": 3, "is_polar": false, "nearest_neighbours_Å": {"Zn–As": 2.44, "As–As": 2.54, "Eu–As": 2.94}, "neighbours": {"Eu1": "6 As (2 at 3.05 and 4 at 3.10 Å), 4 Zn at 3.41 Å and 2 Eu at 3.70 Å [EuAs₆ octahedron, angles 87 to 93°]", "Eu2": "8 As (6 at 3.07 to 3.15 and 2 at 3.57 to 3.62 Å), 4 Zn (2 at 3.15 and 2 at 3.23 Å) and 4 Eu at 3.76 to 3.95 Å", "Eu3": "6 As at 2.94 to 3.14 Å, 1 Zn at 3.10 Å and 2 Eu at 3.67 and 3.76 Å [EuAs₆ octahedron, angles 86 to 93°; 4 more Zn at 3.60 to 3.73 Å]", "Eu4": "6 As at 2.97 to 3.21 Å, 2 Zn at 3.63 Å and 2 Eu at 3.64 and 3.70 Å [EuAs₆ octahedron, angles 83 to 96°]", "Eu5 and Eu6": "6 As at 2.96 to 3.48 Å, 3 Zn at 3.14 to 3.49 Å and 2 Eu at 3.64 to 3.74 Å [EuAs₆ octahedron, uneven bonds, angles 79 to 110°]", "Zn1": "4 As (1 at 2.50, 2 at 2.53 and 1 at 3.03 Å) and 6 Eu at 3.10 to 3.49 Å", "Zn2": "4 As (2 at 2.50, 1 at 2.56 and 1 at 2.71 Å) and 3 Eu (2 at 3.15 and 1 at 3.35 Å) [ZnAs₄ tetrahedron, angles 106 to 117°]", "Zn3": "4 As (2 at 2.44, 1 at 2.65 and 1 at 3.12 Å) and 4 Eu (2 at 3.23 and 2 at 3.41 Å) [ZnAs₄ tetrahedron, uneven bonds, angles 98 to 122°]", "As1": "2 Zn at 2.44 Å (122° apart) and 5 Eu (4 at 3.00 to 3.14 and 1 at 3.57 Å)", "As2": "3 Zn (2 at 2.50 and 1 at 3.03 Å, the nearest two 117° apart) and 5 Eu (4 at 2.94 to 2.97 and 1 at 3.62 Å)", "As3": "1 Zn at 2.50 Å and 7 Eu at 3.13 to 3.39 Å", "As4 and As5": "2 Zn at 2.53 to 2.65 Å (115 to 117° apart) and 6 Eu at 3.06 to 3.48 Å", "As6": "1 As at 2.54 Å, 2 Zn at 2.71 and 3.12 Å and 6 Eu (2 at 2.98, 2 at 3.12 and 2 at 3.15 Å)"}, "lowest_mixture_of_other_formulas": [{"formula": "Eu2ZnAs2", "space_group": "Cmc2_1", "share_of_atoms": 0.69, "formation_energy_eV_per_atom": -1.182, "structure_is_by_analogy": true}, {"formula": "Eu3Zn2As4", "space_group": "C2/m", "share_of_atoms": 0.31, "formation_energy_eV_per_atom": -1.09, "structure_is_by_analogy": true}], "energy_above_that_mixture_meV_per_atom": -1}, "measured": ["Measured at 200 K: a = 30.310 Å, b = 4.332 Å, c = 11.774 Å and β = 109.75° (Saparov and Bobev, Acta Crystallographica E, 2010; COD 2225403). The relaxed volume is 4.8% smaller. In the measured cell, the relaxed fractional coordinates put every atom within 0.10 Å of its measured place. One As atom's nearest As in the measured crystal lies at 2.46 Å, and in the relaxed one those two lie 2.54 Å apart. Either the calculation or the measurement may be at fault, since published coordinates are often much less sure than the cell.", "The measured magnetic order is antiferromagnetic, with a small net ferromagnetic component, down to 1.8 K, by magnetic susceptibility and heat capacity, on a single crystal (Zhou et al., arXiv:2411.05291, 2024).", "The measured Néel temperature is 22 K, by magnetic susceptibility, on a single crystal (Zhou et al., arXiv:2411.05291, 2024).", "A real order can be non-collinear, or repeat over a longer distance than any of the few arrangements that are calculated.", "Measured: volume 25.09 Å³/atom (200 K, diffraction)."], "notes_on_the_results": {"notes": ["Through its 6 to 8 As, each Eu shares faces with 1 to 7 Eu and 0 to 4 Zn, edges with 2 to 9 Eu and 0 to 4 Zn, and corners with 10 to 14 Eu and 2 to 7 Zn. Through its 4 As, Zn1 shares faces with 3 Eu, edges with 3 Eu, and corners with 9 Eu and 4 Zn (Zn–As–Zn 113 to 115°). Through its 4 As, Zn2 shares faces with 2 Eu, edges with 5 Eu, and corners with 6 Eu and 6 Zn (Zn–As–Zn 113 to 142°). Through its 4 As, Zn3 shares faces with 2 Eu, edges with 4 Eu, and corners with 8 Eu and 4 Zn (Zn–As–Zn 117 to 142°).", "The formation energy is relative to distorted bcc Eu (antiferromagnetic in r²SCAN+rVV10), hcp Zn and grey As.", "The relaxed crystal is itself among the listed phases, one from the Materials Project, and the Materials Project or the COD lists a sample in its space group.", "It has no gap, as the valence and conduction bands overlap, by at least 0.16 eV. r²SCAN puts europium's filled 4f states too high, which often closes a gap, and then makes its magnetic order unreliable. In that functional the crystal's electrons nearly fill whole bands, so the real one may well be a semiconductor.", "r²SCAN+rVV10 can choose the wrong magnetic order in a metal."], "on_the_method": {"known_error": "On compounds with a large volume per atom in our tests, it missed measured formation enthalpies by 0.06 eV per atom and volumes by 1.7% on average. Its competing phases and elements may have used any of our builds. Put on one zero, their energies agreed within 0.13 meV per atom in nine of ten, but about one magnetic run in fifty ended in another state."}}, "run_times": {"relaxation_and_ground_state": ["The learned potential PET-OMat, first guess at the structure, which DFT may not use (29 atoms): 12 s on 4 vCPUs (AMD EPYC).", "r²SCAN+rVV10 single point, 56 runs (spin-polarised): from 19 s (29 atoms, 48 k-points, light settings) to 4.5 min (58 atoms, 96 k-points) on 16 vCPUs (AMD EPYC), summing to 48 min.", "r²SCAN+rVV10 relaxation (29 atoms, 60 k-points, spin-polarised, 6 steps): 92 s on 16 vCPUs (AMD EPYC).", "r²SCAN+rVV10 single point with band energies, 3 runs (29 atoms, 192 k-points, spin-polarised): from 85 s (bands at 11 k-points) to 2.7 min (bands at 130 k-points) on 16 vCPUs (AMD EPYC), summing to 6.1 min.", "Together these used 15 vCPU-hours."]}}